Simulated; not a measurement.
{"material": "Pd₂Ge on InGaAs₂(001)", "family": "semiconductors under one contact", "design": {"semiconductor": "InGaAs2", "face": "(001)", "contact": "Pd2Ge"}, "name": "Pd₂Ge on InGaAs₂(001)", "semiconductor": "InGaAs2", "semiconductor_face": "(001)", "contact": "Pd2Ge", "contact_structure": "Fe₂P type", "contact_space_group": "P-62m", "spin": "none, so any magnetic order is left out", "terminating_element": null, "segregated_element": null, "method": "Periodic cells of alternating semiconductor and contact, each with two interfaces and its own orientation of the contact, which takes the strain. The learned potential PET-MAD chose each cell's endings and arrangement. Our DFT code then relaxed all but the semiconductor's middle in r²SCAN (PAW, 480 eV). A barrier joins r²SCAN's Fermi level to the bulk's HSE06 band edges through the electrostatic potential in that middle, with spin–orbit coupling in the valence edge. It and the interface energy are means of the cell's two interfaces. The interface energy is against the bulk semiconductor and the strained contact, whose strain energy is the learned potential's, at the chemical potentials given, which are in the middle of any range that is left free, and against the pure element for any added atoms. That with no reservoir has each cell at the potentials that favour it least, of those that the two crystals allow with the difference between the two mixed elements held as given. A relaxation has settled once its forces are under 0.12 eV/Å and the next step promises under 0.03 eV, or once they are under 0.35 eV/Å and two steps have gained under 0.03 eV.", "check_against_measurements": {"summary": "The calculated electron barriers were compared with 84 published values, for cleanly laid metals and a few silicides on 16 semiconductors, and their difference between two semiconductors under one contact was 0.42 eV off (root mean square), or 0.38 eV without two partly finished cases. Diamond, SiC, GaN and ZnO were then set aside, as their barriers had been 0.6 to 1.2 eV off in separate checks of changing the contact, and on the other eleven it was 0.30 eV off, against 0.58 eV for predicting none, with barriers that were 0.16 eV too low on average, and nearly 0.4 eV on ZnS, ZnTe and CdTe. The difference between two contacts on one III–V crystal was worse than predicting none, and so was that between two nitrides or other such compounds on Si or Ge. On Ge, counting a later comparison, six of the seven contacts that were calculated under 0.35 eV measure 0.49 to 0.60. The ordered alloys, InAs, GaSb, AlSb, AlP, BP, BAs, BeTe, CdSe, the polar faces of CdS, compound contacts on any of these but Si and Ge, hole barriers, interface energies and the effect of changing the face are unchecked.", "properties": {"electron barrier": {"bar": "missed, with an error in a change of 0.42 eV, against a bar of 0.40 and 1.50 for predicting no change, once two partly finished cases are counted", "least_change_taken_as_resolved": "0.45 eV"}}, "failed": {"a barrier's change between two contacts on one III–V crystal": "an error in a change of 0.22 eV, against a bar of 0.40 and 0.17 for predicting no change", "a barrier's change between two nitrides or other such compounds on Si or Ge": "an error in a change of 0.36 eV, against a bar of 0.40 and 0.26 for predicting no change"}}, "notes": ["with one cell, the barrier is that of the arrangement found, and another search could give a different one", "arsenic's chemical potential is against its layers as r²SCAN relaxed them, which lie much further apart than in grey arsenic", "every interface is clean and at 0 K; the search lets the outer 3 to 4 Å of each crystal mix, which for a reactive metal can take up most or all of the contact, as that may be only 11 Å thick", "the search is short and can miss the lowest arrangement, and the barriers have no image lowering or band bending", "the k-mesh is shifted to leave out the zone's centre, so states at a band's very edge aren't sampled; a negative barrier means that the Fermi level lies in the band, and its size is rough", "VASP supplied the band edges' small steps from the k-mesh to the true extrema, and the spin–orbit shift", "the two mixed elements' chemical potentials differ as the energies of formation of InAs and GaAs do, or as nearly as the contact allows", "InGaAs₂ is an ordered crystal, which stands for the alloy with equal parts"], "caution": "Some of these results are doubtful; see the notes after them.", "electron_barrier_eV": -0.02, "hole_barrier_eV": 0.54, "hse06_band_gap_eV": 0.52, "interface_energy_J_per_m2": 0.97, "interface_energy_with_no_reservoir_J_per_m2": 1.32, "values_are": "means over the cells", "cells_without_a_result": 0, "barrier_standard_error_eV": 0.14, "barrier_standard_error_is": "from the 0.14 eV by which such a contact's cells usually scatter", "chemical_potentials_against_the_elements_eV": {"In": -0.36, "Ga": -0.49, "As": -0.36, "Pd": -0.4, "Ge": -0.8}, "cells": [{"contact_face": "(10-10)", "contact_strains_percent": [-1.7, -6.1], "area_angstrom2": 86.3, "formula": "As40Ga21Ge26In25Pd56", "electron_barrier_eV": -0.02, "hole_barrier_eV": 0.54, "interface_energy_J_per_m2": 0.97, "depth_of_the_deepest_atom_whose_bonding_differs_from_the_bulks_angstrom": 3.4, "k_mesh": [4, 4, 1], "largest_force_eV_per_angstrom": 0.078, "relaxation_settled": true, "thickest_mixed_layer_angstrom": 0.9, "contact_atoms": 82, "contact_atoms_over_3.6_angstrom_from_the_semiconductors": 53, "structure_from_the_learned_potential": {"lattice_angstrom": [[4.154, 8.308, 0.0], [-8.308, 4.154, 0.0], [4.242, 1.149, 39.377]], "species": ["Pd", "Pd", "Pd", "Pd", "Ge", "Ge", "Ge", "Ge", "Pd", "Pd", "Pd", "Pd", "Pd", "Pd", "Pd", "Pd", "Ge", "Ge", "In", "In", "Pd", "In", "Pd", "Pd", "As", "As", "As", "As", "As", "In", "Ga", "Ga", "Ga", "Ga", "Ga", "Ga", "As", "As", "As", "As", "As", "In", "In", "In", "In", "In", "As", "As", "As", "As", "As", "Ga", "Ga", "Ga", "Ga", "Ga", "As", "As", "As", "As", "As", "In", "In", "In", "In", "In", "As", "As", "As", "As", "As", "Ga", "Ga", "Ga", "Ga", "Ga", "As", "As", "As", "As", "As", "In", "In", "In", "In", "In", "As", "As", "As", "As", "As", "Ga", "Ga", "Ga", "Ga", "Ga", "As", "As", "As", "As", "As", "In", "In", "In", "In", "In", "In", "Pd", "Pd", "Pd", "Pd", "Pd", "Pd", "Ge", "Ge", "Pd", "Pd", "Ge", "Ge", "Pd", "Ge", "Ge", "Ge", "Pd", "Pd", "Pd", "Pd", "Ge", "Pd", "Pd", "Pd", "Pd", "Pd", "Pd", "Pd", "Pd", "Ge", "Ge", "Ge", "Ge", "Pd", "Pd", "Pd", "Pd", "Pd", "Pd", "Pd", "Pd", "Ge", "Ge", "Ge", "Ge", "Pd", "Pd", "Pd", "Pd", "Ge", "Ge", "Ge", "Ge", "Pd", "Pd", "Pd", "Pd", "Pd", "Pd", "Pd", "Pd"], "cartesian_positions_angstrom": [[-0.515, 3.729, -13.722], [-2.59, 10.137, -13.727], [-3.608, 2.664, -13.628], [2.501, 4.888, -13.545], [-1.956, 7.76, -13.394], [0.292, 1.416, -13.376], [-4.865, 6.795, -13.238], [1.198, 8.655, -13.09], [-5.829, 4.435, -12.923], [0.107, 6.426, -12.785], [-2.695, 5.369, -12.878], [3.456, 7.483, -12.744], [1.286, 3.027, -11.615], [-0.88, 9.164, -11.639], [-3.71, 8.746, -11.399], [-1.518, 1.906, -11.72], [-2.731, 11.009, -11.409], [-0.856, 4.359, -11.355], [-3.857, 3.397, -11.054], [2.095, 5.539, -10.924], [-4.561, 6.0, -10.884], [-1.997, 6.872, -10.364], [1.442, 8.02, -10.423], [0.485, 0.486, -10.169], [1.838, 2.32, -9.272], [-0.166, 10.544, -8.569], [-4.153, 9.752, -8.895], [0.103, 6.547, -8.764], [-4.08, 6.05, -8.448], [-1.292, 2.406, -9.052], [-4.005, 4.085, -6.96], [-4.215, 8.125, -7.147], [-1.237, -0.563, -8.454], [0.089, 4.233, -7.521], [-0.112, 8.401, -7.175], [-2.493, 11.598, -8.405], [-6.227, 4.104, -5.972], [2.006, 4.147, -5.927], [2.073, 8.304, -6.06], [-1.86, 4.192, -5.87], [-2.154, 8.305, -5.859], [-2.077, 10.385, -4.323], [-6.231, 6.231, -4.323], [2.077, 6.231, -4.323], [-2.077, 2.077, -4.323], [-2.077, 6.231, -4.323], [-4.154, 2.077, -2.726], [-4.154, 6.231, -2.726], [-4.154, 10.385, -2.726], [0.0, 2.077, -2.726], [0.0, 6.231, -2.726], [-4.154, 4.154, -1.363], [-4.154, 8.308, -1.363], [0.0, 0.0, -1.363], [0.0, 4.154, -1.363], [0.0, 8.308, -1.363], [-6.231, 4.154, 0.0], [2.077, 4.154, 0.0], [2.077, 8.308, 0.0], [-2.077, 4.154, 0.0], [-2.077, 8.308, 0.0], [-2.077, 10.385, 1.597], [-6.231, 6.231, 1.597], [2.077, 6.231, 1.597], [-2.077, 2.077, 1.597], [-2.077, 6.231, 1.597], [-4.154, 2.077, 3.195], [-4.154, 6.231, 3.195], [-4.154, 10.385, 3.195], [0.0, 2.077, 3.195], [0.0, 6.231, 3.195], [-4.154, 4.154, 4.557], [-4.154, 8.308, 4.557], [0.0, 0.0, 4.557], [0.0, 4.154, 4.557], [0.0, 8.308, 4.557], [-6.235, 4.153, 5.922], [2.082, 4.135, 5.916], [2.079, 8.324, 5.934], [-2.08, 4.153, 5.933], [-2.075, 8.289, 5.941], [2.085, 6.222, 7.481], [-2.068, 10.384, 7.507], [-6.249, 6.221, 7.519], [-2.067, 2.091, 7.546], [-2.102, 6.214, 7.551], [0.03, 6.138, 9.089], [-4.152, 10.382, 9.108], [-4.166, 2.104, 9.133], [-4.207, 6.267, 9.159], [0.017, 2.077, 9.175], [0.002, 8.247, 10.338], [4.116, 8.279, 10.464], [-4.097, 4.193, 10.497], [-4.234, 8.367, 10.522], [0.055, 4.126, 10.582], [-2.07, 8.093, 11.693], [2.004, 8.27, 11.795], [-2.054, 4.245, 11.926], [-6.231, 4.086, 12.0], [2.098, 4.217, 12.066], [-1.559, 9.977, 13.333], [-2.339, 2.099, 13.361], [-5.554, 6.343, 13.696], [-2.068, 6.285, 13.687], [1.566, 6.377, 13.658], [-8.134, 4.375, 14.01], [-4.502, 3.887, 14.253], [0.35, 9.603, 15.51], [-2.473, 8.642, 15.522], [-0.807, 2.207, 15.622], [-0.263, 6.734, 15.631], [-5.8, 7.685, 15.936], [0.253, 4.397, 15.859], [-4.592, 9.77, 15.89], [2.593, 7.743, 15.865], [-3.56, 5.975, 15.95], [-2.833, 3.598, 16.067], [-1.702, 10.958, 16.113], [-6.586, 4.988, 16.177], [-2.017, 7.164, 17.602], [0.838, 8.092, 17.632], [-0.302, 0.882, 17.802], [1.688, 5.727, 17.776], [-1.418, 4.809, 17.803], [-3.562, 11.102, 17.886], [-4.547, 3.91, 18.009], [-5.29, 6.26, 18.016], [-2.427, 2.09, 18.038], [-1.19, 9.476, 18.045], [0.726, 3.063, 18.037], [-4.094, 8.403, 18.03], [-3.339, 6.004, 19.575], [-6.748, 4.895, 19.594], [-0.386, 6.949, 19.514], [2.564, 7.932, 19.524], [-2.785, 3.656, 20.006], [-1.732, 10.962, 20.006], [0.356, 4.649, 19.92], [-4.826, 9.856, 19.945], [-5.716, 7.456, 20.282], [-0.696, 2.23, 20.363], [-2.571, 8.564, 20.398], [0.422, 9.537, 20.41], [-4.788, 4.512, 21.704], [-3.805, 11.679, 21.686], [-1.532, 5.457, 21.688], [1.446, 6.459, 21.665], [-3.723, 6.786, 21.995], [-6.976, 5.668, 22.038], [-0.676, 7.836, 22.033], [2.343, 8.848, 22.008], [-4.58, 9.051, 22.338], [0.67, 3.825, 22.272], [-1.471, 10.198, 22.388], [-2.581, 2.888, 22.402], [1.893, 5.121, 24.016], [-1.101, 4.185, 23.986], [-3.321, 10.388, 24.037], [-4.414, 3.197, 24.122], [-5.584, 6.896, 23.966], [-0.465, 1.77, 23.991], [-2.439, 8.03, 24.044], [0.554, 9.118, 24.091], [-3.253, 5.34, 24.029], [-6.556, 4.315, 24.207], [-0.155, 6.438, 24.113], [2.822, 7.402, 24.037]]}, "structure_relaxed_in_r2scan": {"lattice_angstrom": [[4.154, 8.308, 0.0], [-8.308, 4.154, 0.0], [4.196, 1.116, 39.367]], "species": ["Pd", "Pd", "Pd", "Pd", "Ge", "Ge", "Ge", "Ge", "Pd", "Pd", "Pd", "Pd", "Pd", "Pd", "Pd", "Pd", "Ge", "Ge", "In", "In", "Pd", "In", "Pd", "Pd", "As", "As", "As", "As", "As", "In", "Ga", "Ga", "Ga", "Ga", "Ga", "Ga", "As", "As", "As", "As", "As", "In", "In", "In", "In", "In", "As", "As", "As", "As", "As", "Ga", "Ga", "Ga", "Ga", "Ga", "As", "As", "As", "As", "As", "In", "In", "In", "In", "In", "As", "As", "As", "As", "As", "Ga", "Ga", "Ga", "Ga", "Ga", "As", "As", "As", "As", "As", "In", "In", "In", "In", "In", "As", "As", "As", "As", "As", "Ga", "Ga", "Ga", "Ga", "Ga", "As", "As", "As", "As", "As", "In", "In", "In", "In", "In", "In", "Pd", "Pd", "Pd", "Pd", "Pd", "Pd", "Ge", "Ge", "Pd", "Pd", "Ge", "Ge", "Pd", "Ge", "Ge", "Ge", "Pd", "Pd", "Pd", "Pd", "Ge", "Pd", "Pd", "Pd", "Pd", "Pd", "Pd", "Pd", "Pd", "Ge", "Ge", "Ge", "Ge", "Pd", "Pd", "Pd", "Pd", "Pd", "Pd", "Pd", "Pd", "Ge", "Ge", "Ge", "Ge", "Pd", "Pd", "Pd", "Pd", "Ge", "Ge", "Ge", "Ge", "Pd", "Pd", "Pd", "Pd", "Pd", "Pd", "Pd", "Pd"], "cartesian_positions_angstrom": [[-0.465, 3.759, -13.727], [-2.52, 10.164, -13.702], [-3.573, 2.692, -13.638], [2.545, 4.871, -13.538], [-1.868, 7.816, -13.405], [0.294, 1.436, -13.416], [-4.828, 6.79, -13.242], [1.228, 8.681, -13.114], [-5.808, 4.466, -12.916], [0.165, 6.459, -12.781], [-2.611, 5.422, -12.891], [3.476, 7.501, -12.753], [1.326, 2.946, -11.635], [-0.8, 9.231, -11.608], [-3.644, 8.81, -11.364], [-1.513, 1.905, -11.722], [-2.708, 11.066, -11.407], [-0.814, 4.342, -11.359], [-3.803, 3.462, -11.077], [2.127, 5.48, -10.949], [-4.459, 6.062, -10.894], [-1.933, 6.899, -10.434], [1.479, 7.956, -10.458], [0.396, 0.441, -10.136], [1.86, 2.215, -9.281], [-0.22, 10.523, -8.624], [-4.202, 9.745, -8.848], [0.06, 6.574, -8.754], [-4.148, 6.037, -8.416], [-1.238, 2.428, -9.079], [-4.011, 4.046, -6.982], [-4.251, 8.106, -7.12], [-1.281, -0.564, -8.428], [0.036, 4.262, -7.524], [-0.147, 8.42, -7.177], [-2.511, 11.543, -8.417], [-6.228, 4.097, -5.968], [1.961, 4.147, -5.91], [2.043, 8.303, -6.039], [-1.879, 4.186, -5.865], [-2.18, 8.302, -5.845], [-2.077, 10.385, -4.323], [-6.231, 6.231, -4.323], [2.077, 6.231, -4.323], [-2.077, 2.077, -4.323], [-2.077, 6.231, -4.323], [-4.154, 2.077, -2.726], [-4.154, 6.231, -2.726], [-4.154, 10.385, -2.726], [0.0, 2.077, -2.726], [0.0, 6.231, -2.726], [-4.154, 4.154, -1.363], [-4.154, 8.308, -1.363], [0.0, 0.0, -1.363], [0.0, 4.154, -1.363], [0.0, 8.308, -1.363], [-6.231, 4.154, 0.0], [2.077, 4.154, 0.0], [2.077, 8.308, 0.0], [-2.077, 4.154, 0.0], [-2.077, 8.308, 0.0], [-2.077, 10.385, 1.597], [-6.231, 6.231, 1.597], [2.077, 6.231, 1.597], [-2.077, 2.077, 1.597], [-2.077, 6.231, 1.597], [-4.154, 2.077, 3.195], [-4.154, 6.231, 3.195], [-4.154, 10.385, 3.195], [0.0, 2.077, 3.195], [0.0, 6.231, 3.195], [-4.154, 4.154, 4.557], [-4.154, 8.308, 4.557], [0.0, 0.0, 4.557], [0.0, 4.154, 4.557], [0.0, 8.308, 4.557], [-6.235, 4.155, 5.912], [2.081, 4.136, 5.908], [2.08, 8.326, 5.925], [-2.081, 4.156, 5.928], [-2.076, 8.293, 5.935], [2.085, 6.223, 7.479], [-2.067, 10.39, 7.509], [-6.243, 6.22, 7.523], [-2.06, 2.091, 7.55], [-2.101, 6.216, 7.558], [0.034, 6.136, 9.079], [-4.155, 10.385, 9.1], [-4.162, 2.114, 9.124], [-4.205, 6.282, 9.16], [0.024, 2.069, 9.172], [-0.001, 8.251, 10.33], [4.098, 8.273, 10.478], [-4.093, 4.202, 10.506], [-4.235, 8.384, 10.54], [0.076, 4.116, 10.588], [-2.06, 8.09, 11.684], [1.979, 8.288, 11.795], [-2.03, 4.247, 11.891], [-6.243, 4.069, 12.003], [2.109, 4.222, 12.086], [-1.586, 9.962, 13.361], [-2.351, 2.127, 13.373], [-5.523, 6.317, 13.706], [-2.056, 6.271, 13.685], [1.557, 6.422, 13.701], [-8.125, 4.443, 14.028], [-4.52, 3.855, 14.266], [0.341, 9.61, 15.542], [-2.511, 8.63, 15.539], [-0.77, 2.26, 15.624], [-0.298, 6.766, 15.676], [-5.811, 7.715, 15.926], [0.252, 4.44, 15.832], [-4.604, 9.809, 15.854], [2.614, 7.794, 15.895], [-3.574, 5.962, 15.943], [-2.813, 3.605, 16.044], [-1.765, 10.951, 16.102], [-6.573, 4.995, 16.2], [-2.07, 7.177, 17.653], [0.836, 8.119, 17.655], [-0.28, 0.904, 17.819], [1.679, 5.767, 17.751], [-1.415, 4.843, 17.757], [-3.574, 11.114, 17.9], [-4.55, 3.909, 17.984], [-5.286, 6.263, 18.022], [-2.403, 2.112, 18.021], [-1.206, 9.487, 18.038], [0.735, 3.094, 18.037], [-4.132, 8.423, 18.025], [-3.339, 5.958, 19.58], [-6.732, 4.875, 19.592], [-0.373, 6.916, 19.511], [2.586, 7.918, 19.538], [-2.81, 3.624, 20.007], [-1.711, 10.95, 20.008], [0.353, 4.632, 19.92], [-4.829, 9.847, 19.953], [-5.706, 7.442, 20.287], [-0.699, 2.218, 20.353], [-2.567, 8.54, 20.382], [0.435, 9.504, 20.378], [-4.795, 4.501, 21.686], [-3.782, 11.656, 21.666], [-1.52, 5.424, 21.671], [1.447, 6.433, 21.654], [-3.715, 6.779, 21.99], [-6.98, 5.665, 22.012], [-0.68, 7.817, 22.016], [2.346, 8.834, 22.0], [-4.573, 9.041, 22.337], [0.675, 3.81, 22.262], [-1.432, 10.169, 22.378], [-2.598, 2.855, 22.391], [1.891, 5.126, 24.009], [-1.116, 4.179, 23.97], [-3.301, 10.39, 24.014], [-4.411, 3.193, 24.148], [-5.586, 6.904, 23.937], [-0.465, 1.781, 23.951], [-2.441, 8.033, 24.026], [0.562, 9.115, 24.132], [-3.258, 5.338, 24.006], [-6.552, 4.322, 24.183], [-0.159, 6.434, 24.097], [2.842, 7.408, 24.02]]}}], "notes_on_the_results": {"notes": ["at electron barriers under 0.17 eV the Fermi level is inside r²SCAN's own conduction band, whose electrons may hold the barrier up", "the search could add or remove atoms at the chemical potentials given, as if from a reservoir, and the interface energy includes what that gained; had the two crystals been their only source, with pure elements left over or the alloy's proportions shifted, the same cells would give 1.32 J/m², or less if those elements reacted in turn", "along (001) this ordered alloy is a stack of pure planes, and the search tried only three of each face's four endings, so which parent compound's layer meets the contact, and a surplus of up to a plane, may come from that limit or from only a slight preference", "the calculated gap is 0.2 to 0.4 eV narrower than the measured one"]}, "run_times": ["structure search with the learned potential PET-MAD (168 atoms): 834 s on 16 vCPUs (AMD EPYC).", "r²SCAN relaxation in our DFT code (168 atoms): 440 s on 16 vCPUs (Intel Xeon).", "r²SCAN single point in our DFT code (168 atoms): 941 s on 60 vCPUs (Intel Xeon)."]}